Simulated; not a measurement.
{"formula": "LaRu4Sb12", "space_group": "Im-3", "property": "a first look at the mean thermal expansion and, from orthorhombic up, each axis's", "method": {"name": "quasi-harmonic phonons in a learned potential, starting from the crystal as relaxed in r²SCAN", "program": "the learned potential PET-OMat", "settings": {"potential": "PET-OMat"}, "run_in": "PET-OMat", "by_quantity": ["bulk modulus: PET-OMat, Reuss's bound at 300 K, on a structure that the potential relaxed and DFT didn't", "Grüneisen parameter, linear thermal expansion: PET-OMat, quasi-harmonic to first order, on a structure that the potential relaxed and DFT didn't, at 300 K", "heat capacity: PET-OMat, quasi-harmonic to first order, at constant pressure, on a structure that the potential relaxed and DFT didn't, at 300 K", "mean linear thermal expansion: PET-OMat, quasi-harmonic to first order, on a structure that the potential relaxed and DFT didn't"], "in_general": "The potential, not DFT, relaxes the crystal, whose phonons are calculated with it pulled and pushed. Grüneisen's relation gives the expansion, at the volume of 0 K. A potential's phonons can change erratically with strain. Which axis expands most is often wrong. The potential gives the forces and stresses. Our own scripts relax the crystal and take its compliance and force constants by finite differences, phonopy interpolates those, and the scripts sum over the modes.", "caveats": ["This first-order formula was chosen here over the full quasi-harmonic one because it matched measured expansions better, and this crystal may have been among those compared."]}, "notes": ["Thermal expansion, quasi-harmonic to first order, in the learned potential PET-OMat, which learned PBE. The potential itself relaxed the crystal, to 24.31 Å³ per atom, and every value here is for that structure, which DFT didn't relax. The phonons are on a dense mesh, with the crystal pulled and pushed a little. It leaves out electrons, spins, defects, melting and other changes of phase, and any anharmonicity beyond the modes' shift with strain."], "structure": {"cell": {"a": 9.337}, "sites": [["La", "2a", 0, 0, 0], ["Ru", "8c", 0.25, 0.25, 0.25], ["Sb", "24g", 0, 0.1582, 0.3413]], "relaxed_in": "r²SCAN", "starting_structure": "a calculated one from the Materials Project"}, "values": {"mean_linear_thermal_expansion_at_300_K_by_a_learned_potential_in_10⁻⁶/K": 11.0, "mean_linear_thermal_expansion_from_300_to_1000_K_by_a_learned_potential_in_10⁻⁶/K": 11.3, "mean_Grüneisen_parameter_at_300_K_by_a_learned_potential": 1.8, "thermal_pressure_coefficient_at_300_K_by_a_learned_potential_in_MPa/K": 2.94, "Reuss_bulk_modulus_at_300_K_by_a_learned_potential_in_GPa": "86.1 (and 91.0 at 0 K without vibrations)", "heat_capacity_at_constant_pressure_at_300_K_by_a_learned_potential_in_J/(K·mol_of_atoms)": 24.4, "thermal_expansion_along_a_at_300_K_by_a_learned_potential_in_10⁻⁶/K": 11.0, "thermal_expansion_along_b_at_300_K_by_a_learned_potential_in_10⁻⁶/K": 11.0, "thermal_expansion_along_c_at_300_K_by_a_learned_potential_in_10⁻⁶/K": 11.0}, "notes_on_the_results": {"notes": ["At 300 K the mean linear coefficient is 11.0 × 10⁻⁶/K. The mean coefficient is 8.1 at 100 K, 10.4 at 200 K, 11.2 at 400 K, 11.3 at 500 K, 11.3 at 700 K, 11.4 at 1000 K and 11.4 at 1300 K, and averages 11.3 from 300 to 1000 K. The modes and the stiffness are kept as at 0 K, so a real crystal's coefficient usually rises further when hot.", "At 300 K the coefficient is the mean Grüneisen parameter, 1.80, times the heat capacity, 1.63 J/(K cm³), over three times the bulk modulus, 89.4 GPa by Reuss's bound, all at the volume that zero-point motion gives at 0 K. The first two multiply to the thermal pressure coefficient, by which the pressure rises at fixed volume: 2.94 MPa/K.", "The lowest third of the modes, at 74 cm⁻¹ on average and with 72% of their kinetic energy on Sb, have a Grüneisen parameter of 1.38, and add 2.9 × 10⁻⁶/K to the mean coefficient. For the middle third (133 cm⁻¹, 89% on Sb) those are 1.96 and 4.0, and for the highest (196 cm⁻¹, 51% on Sb) 2.08 and 4.1.", "Zero-point motion changes the static crystal's volume by +0.35%, and warming to 300 K by a further +0.73%. That takes the bulk modulus from the static crystal's 91.0 GPa to 86.1. The heat capacity at 300 K is 24.0 J/(K·mol of atoms) at constant volume, and 24.4 at constant pressure."]}, "run_times": {"this_calculation": ["The learned potential PET-OMat, relaxation (17 atoms): 10 s on 4 vCPUs (AMD EPYC).", "The learned potential PET-OMat, relaxation, and quasi-harmonic phonons in supercells (17-atom unit cell): 1.8 min on 4 vCPUs (AMD EPYC).", "Together these used 7.7 vCPU-minutes."]}}